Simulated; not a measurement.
{"formula": "AgCuCdSiSe4", "space_group": "I-4", "property": "self-trapping of a carrier as a small polaron", "of": {"carrier": "hole"}, "method": {"name": "r²SCAN supercell at one k-point, searched from several distortions in PBEsol, with the carrier's self-interaction avoided by taking its energy from an orbital of the distorted, neutral cell and its forces from a run with a twentieth of it", "program": "VASP 6.6.1, with our DFT code for the permittivities", "known_error": "In 34 cases in oxides and halides, of which only three were free holes, it agreed with measurement on whether a carrier traps itself."}, "notes": ["A starting distortion around a single atom was calculated for Se and Cu, and for no other element.", "Only a few of the crystal's bonds and sites were distorted, so a trap elsewhere isn't ruled out.", "The remaining notes are on the crystal's structure and ground state.", "r²SCAN puts Cu's and Ag's filled d levels too high, so such a compound's gap is typically 0.6 to 1.1 eV too narrow, and can close."], "structure": {"cell": {"a": 5.832, "c": 11.269}, "sites": [["Ag", "2a", 0, 0, 0], ["Cu", "2b", 0, 0, 0.5], ["Cd", "2c", 0, 0.5, 0.25], ["Si", "2d", 0, 0.5, 0.75], ["Se", "8g", 0.2054, 0.2622, 0.6265]], "relaxed_in": "r²SCAN", "starting_structure": "a calculated one from the Open Quantum Materials Database"}, "values": {"trapping_energy_eV": 0.0}, "ground_state": {"method": "r²SCAN", "program": "our DFT code", "energy_above_hull_meV_per_atom": 12, "magnetic_order": "none"}, "notes_on_the_results": {"notes": ["The supercell has 48 atoms, and its images lie 10.8 Å apart. In that cell, at one mean-value k-point, away from Γ, VASP relaxed four starting distortions with PBEsol, in which none bound the hole, and then the likeliest of them with r²SCAN. In r²SCAN, at that k-point, the undistorted cell's highest filled orbital is 48% on Cu, 40% on Se and 12% on Ag, counting only what lies within spheres about the atoms.", "No self-trapped hole was found. From the likeliest starting structure it spread too far to count as localised in both functionals, even when the forces that it exerts on the atoms were artificially increased. So the trapping energy is given as 0. A large polaron, wider than the cell, isn't ruled out."]}, "run_times": {"this_property": ["Our DFT code, r²SCAN single point (8 atoms, 4×4×4 k-mesh): 8 s on 4 vCPUs (AMD EPYC).", "Our DFT code, r²SCAN DFPT Γ-point phonons, permittivity and Born charges with their ground state (8 atoms, 200 k-points, further k-points of its own for the field's response): 75 s on 16 vCPUs (AMD EPYC).", "pydefect, finite-size charge corrections: 3 s on 4 vCPUs (AMD EPYC)."]}}